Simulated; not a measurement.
{"formula": "Ag6IrF12", "space_group": "R-3", "property": "magnetocrystalline anisotropy and orbital moments", "method": {"name": "r²SCAN with spin–orbit coupling, by second variation with a local stand-in for r²SCAN's exchange–correlation kernel in the spins' response", "program": "dft", "known_error": "On 20 ferromagnetic metals in our tests, given their measured structures and orders, it had the measured easy direction for 15 and the anisotropy constant within a factor of two for 10, but another order can reverse its sign."}, "notes": ["These values belong to the calculated collinear order, which may well not be the real one, and another order would have others.", "The finest k-mesh has 1,280 points, with 158 empty bands and a smearing of 0.1 eV.", "An element's sites are numbered as they come in the structure.", "The remaining notes are on the crystal's structure and ground state.", "Without a U, r²SCAN can turn an insulating oxide or halide with moments into a metal.", "The magnetic orders were compared without spin–orbit coupling, which is strong on Ir, and can change which is lowest.", "r²SCAN can give a metal moments that are too large, or that the real one lacks, and can choose the wrong order."], "caution": "The crystal's structure or ground state is in some doubt; see the notes after the results.", "structure": {"cell": {"a": 10.037, "c": 9.741}, "sites": [["Ag", "18f", 0.0386, 0.2497, 0.6487], ["Ir", "3a", 0, 0, 0], ["F", "18f", 0.0197, 0.2273, 0.395], ["F", "18f", 0.0559, 0.1841, 0.8932]], "relaxed_in": "r²SCAN", "starting_structure": "a calculated one from the Open Quantum Materials Database"}, "values": {"anisotropy_constant_MJ_per_m3": null}, "ground_state": {"method": "r²SCAN", "program": "dft", "energy_above_hull_meV_per_atom": 0, "magnetic_order": "ferromagnetic", "kind_of_order_is_decided_in_this_method": false}, "notes_on_the_results": {"notes": ["None of the figures below is given as a value, since it is an oxide or a halide that comes out as a metal, which is often false and then spoils the anisotropy.", "Spin–orbit coupling is added to the collinear state by second variation. In r²SCAN the spin moments within atomic spheres are Ag 0.22, Ir 0.49, F1 0.09, F2 0.07 μB. The net spin moment gives μ₀M = 0.12 T.", "The spins come out lying in the plane at right angles to c. Along c they cost 17.38 meV per magnetic atom more, so K = −9.83 MJ/m³, to within about 1.51 from the k-points and their smearing.", "Orbital moments within atomic spheres, in second variation, with the spins along c and then along a, and positive where parallel to the atom's spin: Ag 0.058 and 0.042; Ir 0.067 and 0.374; F1 −0.007 and −0.004; F2 0.010 and 0.014 μB.", "The remaining notes are on the crystal's structure and ground state.", "The magnetic order is undecided, since the lowest states are too close to rank with confidence.", "The Ir ions lie on a symmetry axis and, by a rough count from the net moment, may have their d level partly filled, and no run started from a Jahn–Teller distortion that alternates from ion to ion. So r²SCAN could have missed a gap that needs such a distortion, or an order of the orbitals or charges.", "Spin–orbit coupling takes the ground state's largest spin moment from 0.50 to 0.25 μB."]}, "run_times": {"this_property": ["r²SCAN single point with force-theorem magnetic anisotropy, 2 runs (19 atoms, 160 k-points, spin-polarised): 68 s and 7.7 min (1,280-point k-mesh for the non-self-consistent bands) on 16 vCPUs (AMD EPYC).", "pymatgen, Ewald sums of magnetic dipoles: 2 s on 4 vCPUs (AMD EPYC).", "Together these used 2.4 vCPU-hours."]}}